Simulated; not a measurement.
{"formula": "Nb6Co16Si7", "space_group": "Fm-3m", "property": "surface energy and work function", "of": {"face": "(1 0 0)", "termination": "half a plane of Si, with Nb at 0.50 Å beneath it as cut"}, "method": {"name": "r²SCAN on a slab", "program": "dft", "known_error": "In our r²SCAN tests on four faces of Fe and Ni, work functions were 0.25 to 1.0 eV too low, and Fe's mean surface energy matched measurement; other magnets' are untested."}, "notes": ["The slab was started in the crystal's magnetic order, and no other was tried at the face.", "The surface stress is rough: in our test on one face of a metal, it went from 0.8 to 1.9 N/m with the mesh and the thickness.", "The moments are sizes, for each element's outermost atoms, however deep those lie. Each is within a sphere whose radius is about 0.4 of its atom's shortest bond, so a change in that bond at the face changes the value by that alone.", "The cut leaves half of one plane on each side, and a face that ends in a whole plane can have very different values.", "The slab is bare and stoichiometric. A learned potential (PET-OMat) chose its cut and starting positions, from which r²SCAN relaxed it. A reconstruction may have been missed, and no other thickness was tried.", "The remaining notes are on the crystal's structure and ground state.", "r²SCAN can give a metal moments that are too large, or that the real one lacks, and can choose the wrong order."], "values": {"surface_energy_J_per_m2": 2.97, "work_function_eV": 4.65, "tensile_surface_stress_averaged_over_directions_N_per_m": 2.1, "outer_atoms_move_out_from_slab_middle_A": {"Si": -0.2}, "moment_within_spheres_of_topmost_atoms_μB": {"Co": {"least": 1.28, "greatest": 1.63}}, "their_moment_within_spheres_in_the_crystal_μB": {"Co": 1.23}}, "structure": {"cell": {"a": 11.165}, "sites": [["Nb", "24e", 0.2952, 0, 0], ["Co", "32f", 0.1185, 0.1185, 0.1185], ["Co", "32f", 0.3289, 0.3289, 0.3289], ["Si", "4a", 0, 0, 0], ["Si", "24d", 0, 0.25, 0.25]], "relaxed_in": "r²SCAN", "starting_structure": "a calculated one from the Materials Project", "slab": {"atoms": 58, "thickness_A": 11.2, "surface_cell": {"a": 7.89, "b": 7.89, "gamma": 90.0}}}, "ground_state": {"method": "r²SCAN", "program": "dft", "energy_above_hull_meV_per_atom": 0, "magnetic_order": "antiferromagnetic"}, "notes_on_the_results": {"notes": ["The cut breaks 25.7 Co–Co (2.49 Å), 25.7 Co–Si (2.28 to 2.46 Å), 12.8 Nb–Co (2.72 Å) and 12.8 Nb–Si (2.84 Å) bonds per nm², for the two new faces together.", "Another cut of this face gives 2.77 J/m², as the mean of its two sides.", "Another cut of this face gives 3.02 J/m², as the mean of its two sides."]}, "run_times": {"this_property": ["The learned potential PET-OMat, first guess at the structure, which DFT may not use (29 atoms): 9 s on 4 vCPUs (AMD EPYC).", "The learned potential PET-OMat, screening and relaxations of candidate slabs, 3 runs (at most 96 atoms): from 43 s (1 face) to 1.8 min (3 faces) on 16 vCPUs, summing to 4.0 min.", "r²SCAN relaxation in a fixed cell, 6 runs (spin-polarised, cell with vacuum): from 3.2 min (58 atoms, 25 k-points, 6 steps) to 19 min (87 atoms, 20 k-points, 8 steps) on 16 vCPUs (AMD EPYC), summing to 39 min.", "r²SCAN single point, 9 runs (spin-polarised): from 2.1 min (58 atoms, 49 k-points, cell with vacuum) to 6.3 min (87 atoms, 35 k-points, cell with vacuum) on 16 vCPUs (AMD EPYC), summing to 35 min.", "Together these used 21 vCPU-hours.", "These runs were for 6 cuts of its faces together."]}}